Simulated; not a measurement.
{"formula": "BaNd2Ti3O10", "space_group": "P2_1/m", "property": "relaxed structure and ground state", "method": {"name": "revPBE+D3", "program": "our DFT code", "in_general": "The crystal is relaxed with density functional theory in our DFT code, a plane-wave PAW code, using revPBE+D3, with spin. That is revPBE, a GGA functional, with the D3(BJ) correction for dispersion forces. DFT starts from a learned potential's guess (PET-MAD or PET-OMat) where that lies near the starting structure, and from the starting structure too where the guess goes far. A few collinear magnetic orders are tried wherever a moment survives, and the relaxation keeps the starting symmetry unless such an order lowers it. All this is at 0 K, for perfectly ordered crystals, without zero-point energy, spin–orbit coupling or a Hubbard U.", "caveats": ["Holding 4f in the core can leave false steps in formation energy against La and Lu, which keep it in the valence. We haven't measured them in revPBE+D3. A frozen 4f shell overstates the lanthanides' contraction. In our r²SCAN tests against measured cells, insulators' volumes were typically 2% too large with Pr or Nd and 1 to 2% too small with Dy to Tm, against 0.5% too large with Y, La or Lu.", "Our PAW files hold the 4f electrons of Nd in the core, as those of a trivalent ion, so its 4f moments and levels are left out unless a method treats that shell by name."]}, "notes": ["Nd is calculated as trivalent, with its 4f electrons held in the core, so their moment and levels are left out. Its PAW file is pslibrary's, regenerated by Quantum ESPRESSO 7.5's atomic code with an added f projector that was set by agreement with VASP.", "Holding 4f in the core can leave false steps in formation energy against La and Lu, which keep it in the valence. We haven't measured them in revPBE+D3. A frozen 4f shell overstates the lanthanides' contraction. In our r²SCAN tests against measured cells, insulators' volumes were typically 2% too large with Pr or Nd and 1 to 2% too small with Dy to Tm, against 0.5% too large with Y, La or Lu."], "values": {"volume_Å3_per_atom": 13.08, "density_g_per_cm3": 5.79, "formation_energy_eV_per_atom": -3.186, "band_gap_eV": 2.35, "least_direct_gap_eV": 2.35, "magnetic_order_without_4f_moments": "none"}, "structure": {"cell": {"a": 7.727, "b": 7.622, "c": 14.346, "beta": 97.66}, "sites": [["Ba", "2e", 0.1284, 0.25, 0.5062], ["Ba", "2e", 0.6327, 0.25, 0.5268], ["Nd", "2e", 0.2153, 0.25, 0.8524], ["Nd", "2e", 0.2915, 0.25, 0.1631], ["Nd", "2e", 0.7066, 0.25, 0.8441], ["Nd", "2e", 0.7843, 0.25, 0.1399], ["Ti", "2a", 0, 0, 0], ["Ti", "2b", 0.5, 0, 0], ["Ti", "4f", 0.0687, 0.5023, 0.2924], ["Ti", "4f", 0.422, 0.4995, 0.7042], ["O", "2e", 0.0931, 0.25, 0.2955], ["O", "2e", 0.4223, 0.25, 0.7473], ["O", "2e", 0.5551, 0.25, 0.2891], ["O", "2e", 0.5573, 0.25, 0.9845], ["O", "2e", 0.935, 0.25, 0.9791], ["O", "2e", 0.9506, 0.25, 0.755], ["O", "4f", 0.0452, 0.0458, 0.1329], ["O", "4f", 0.0898, 0.5495, 0.4134], ["O", "4f", 0.1865, 0.5146, 0.7443], ["O", "4f", 0.2468, 0.0541, 0.9875], ["O", "4f", 0.3183, 0.519, 0.2709], ["O", "4f", 0.3845, 0.037, 0.5818], ["O", "4f", 0.4811, 0.5343, 0.8668]], "relaxed_in": "revPBE+D3", "starting_structure": "a calculated one from the Materials Project", "before_relaxation": {"space_group": "P2_1/m", "cell": {"a": 7.785, "b": 7.676, "c": 14.544, "beta": 97.55}, "sites": [["Ba", "2e", 0.1287, 0.25, 0.5058], ["Ba", "2e", 0.6348, 0.25, 0.5336], ["Nd", "2e", 0.215, 0.25, 0.8518], ["Nd", "2e", 0.2931, 0.25, 0.1675], ["Nd", "2e", 0.7051, 0.25, 0.844], ["Nd", "2e", 0.7847, 0.25, 0.1351], ["Ti", "2a", 0, 0, 0], ["Ti", "2b", 0.5, 0, 0], ["Ti", "4f", 0.0672, 0.5019, 0.2904], ["Ti", "4f", 0.4213, 0.5004, 0.7055], ["O", "2e", 0.0934, 0.25, 0.2939], ["O", "2e", 0.4216, 0.25, 0.7476], ["O", "2e", 0.5551, 0.25, 0.286], ["O", "2e", 0.5552, 0.25, 0.9846], ["O", "2e", 0.9364, 0.25, 0.9782], ["O", "2e", 0.9505, 0.25, 0.7567], ["O", "4f", 0.0526, 0.048, 0.1316], ["O", "4f", 0.0849, 0.5487, 0.4103], ["O", "4f", 0.1874, 0.5154, 0.7486], ["O", "4f", 0.2447, 0.0459, 0.98], ["O", "4f", 0.3189, 0.5212, 0.2726], ["O", "4f", 0.382, 0.0331, 0.5838], ["O", "4f", 0.4913, 0.5337, 0.8681]]}}, "notes_on_the_results": {"notes": ["Relaxed BaNd₂Ti₃O₁₀: space group P2_1/m, 64 atoms in the primitive cell, 13.08 Å³ per atom, 5.79 g/cm³", "Neighbours: Ba1 has 7 O (6 at 2.64 to 2.67 and 1 at 3.00 Å). Ba2 has 9 O (6 at 2.68 to 2.71 and 3 at 3.37 to 3.38 Å) [2 more O at 3.74 to 3.82 Å]. Nd1 has 12 O (6 at 2.32 to 2.54 and 6 at 2.97 to 3.05 Å) [distorted NdO₁₂ cuboctahedron]. Nd2 has 10 O (8 at 2.45 to 2.59 and 2 at 2.91 Å) [2 more O at 3.49 to 3.55 Å]. Nd3 has 10 O (6 at 2.40 to 2.45 and 4 at 2.83 to 2.95 Å) [2 more O at 3.33 Å]. Nd4 has 12 O at 2.44 to 3.04 Å. Ti1 and Ti2 have 6 O at 1.92 to 1.98 Å [TiO₆ octahedron]. Ti3 and Ti4 have 6 O (5 at 1.76 to 2.01 and 1 at 2.30 to 2.33 Å) [TiO₆ octahedron, uneven bonds, angles 77 to 105°]. O1 has 2 Ti at 1.93 Å (169° apart), 2 Nd at 2.59 and 3.04 Å and 1 Ba at 3.00 Å. O2, O6 and O9 have 2 Ti at 1.98 to 2.01 Å (141 to 147° apart) and 2 Nd at 2.32 to 2.54 Å. O3 has 2 Ti at 1.92 Å (169° apart), 2 Nd at 2.54 and 2.95 Å and 1 Ba at 3.38 Å. O4 has 2 Ti at 1.98 Å (149° apart) and 3 Nd (1 at 2.45, 1 at 2.65 and 1 at 3.04 Å). O5 has 2 Ti at 1.98 Å (148° apart) and 3 Nd (1 at 2.44, 1 at 2.72 and 1 at 3.01 Å). O7 has 2 Ti at 1.92 and 2.30 Å and 3 Nd (1 at 2.45, 1 at 2.56 and 1 at 2.95 Å). O8 and O12 have 1 Ti at 1.76 Å and 3 Ba at 2.64 to 2.71 Å. O10 has 2 Ti at 1.98 Å (154° apart) and 3 Nd (1 at 2.43, 1 at 2.91 and 1 at 2.94 Å). O11 has 2 Ti at 2.00 Å (159° apart), 2 Nd at 2.40 and 2.56 Å and 1 Ba at 3.37 Å. O13 has 2 Ti at 1.92 and 2.33 Å and 4 Nd at 2.48 to 2.97 Å. The shortest Nd–Ti distance is 3.31 Å, Ba–Ti 3.60 Å, Ti–Ti 3.78 Å, Nd–Nd 3.81 Å and Ba–Ba 3.87 Å.", "Formation energy: −3.186 eV per atom, from bcc Ba (space group Im-3m), double hcp Nd (space group P6_3/mmc), ω-Ti (space group P6/mmm; revPBE+D3 puts this form 19 meV per atom lower than hcp Ti) and O₂ molecules.", "Magnetism: no moments survive from a start with parallel spins. Nd's 4f moment is left out, since its 4f electrons are held in the core.", "Band gap (revPBE+D3): 2.35 eV, direct, at Γ."]}, "run_times": {"this_calculation": ["The learned potential PET-OMat, first guess at the structure, which DFT may not use (64 atoms): 10 s on 4 vCPUs (Intel Xeon).", "Our DFT code, revPBE+D3 single point, 2 runs (64 atoms): 46 s (48 k-points) and 68 s (12 k-points, spin-polarised) on 16 vCPUs (Intel Xeon).", "Our DFT code, revPBE+D3 relaxation (64 atoms, 12 k-points, 12 steps): 3.5 min on 16 vCPUs (Intel Xeon).", "Our DFT code, revPBE+D3 single point with band energies, 2 runs (64 atoms, 12 k-points): 40 s (bands at 10 k-points) and 2.2 min (bands at 59 k-points) on 16 vCPUs (Intel Xeon).", "s-dftd3, D3 dispersion energies at several volumes (64 atoms): 1 s on 4 vCPUs (AMD EPYC).", "Together these used 2.2 vCPU-hours."]}}